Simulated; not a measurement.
{"formula": "FeIrCl6", "space_group": "P-31c", "property": "band gap", "method": {"name": "HSE06, without phonons or spin–orbit coupling, but for the values that name the coupling", "program": "dft", "known_error": "In our tests on 44 magnetic insulators of 3d metals, HSE06 missed the measured gap, mostly an edge of absorption, by 0.7 eV on average, and was usually too wide."}, "notes": ["HSE06's band edges were sought on its k-mesh, at points where the ground state's bands lie at or near their edges, and where its own levels pointed to a narrower gap. So a place that symmetry doesn't fix is usually taken from those bands, and is only rough.", "That is with the moments along c, and is only an estimate, since a magnet's band edges may be other states in the two methods.", "Coordinates of k are in the reciprocal axes of the conventional cell.", "The remaining notes are on the crystal's structure and ground state.", "r²SCAN+U+rVV10 can choose the wrong magnetic order, or give one to a crystal that really has none."], "structure": {"cell": {"a": 6.015, "c": 11.417}, "sites": [["Fe", "2a", 0, 0, 0.25], ["Ir", "2c", "1/3", "2/3", 0.25], ["Cl", "12i", 0.0201, 0.3398, 0.1325]], "relaxed_in": "r²SCAN+U+rVV10 (U = 2.5 eV on Fe)", "starting_structure": "a calculated one, made by putting other elements into a structure from the Materials Project or the Crystallography Open Database and relaxing it with the learned potential PET-OMat"}, "values": {"band_gap_eV": 1.97, "gap_type": "indirect", "valence_top_at": "near k = (0.49, −0.01, 0.23)", "conduction_bottom_at": "Γ", "least_direct_gap_eV": 2.03, "least_direct_gap_at": "near k = (0.49, −0.01, 0.23)", "band_gap_with_spin_orbit_eV": 1.81, "sizes_of_the_largest_moments_within_atomic_spheres_μB": {"Fe": 4.1}}, "ground_state": {"method": "r²SCAN+U+rVV10", "program": "dft", "energy_above_hull_meV_per_atom": 0, "band_gap_eV": 1.22, "band_gap_with_spin_orbit_eV": 1.06, "magnetic_order": "antiferromagnetic"}, "notes_on_the_results": {"notes": ["The gap with spin–orbit coupling is HSE06's, less the 0.16 eV that the coupling takes from the gap in r²SCAN+U+rVV10 on this structure."]}, "run_times": {"this_property": ["HSE06 single point with band energies (16 atoms, 32 k-points, bands at 2 k-points, spin-polarised): 75 s on 16 vCPUs (AMD EPYC)."]}}